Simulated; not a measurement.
{"formula": "MgSc2S4", "space_group": "Fd-3m", "property": "large polarons", "method": {"name": "r²SCAN, by Fröhlich's model and Feynman's solution of it, from the band masses, the Born charges and the vibrations at Γ", "program": "dft", "known_error": "In our tests on six simple semiconductors and halides, the electrons' coupling lay within 20% of the value that follows from measurements in five (listed by Devreese, arXiv:cond-mat/0004497) and was half of it in CuCl (whose measured phonon we took from memory), and holes, edges of d or f bands and compounds of Pb, Bi or Po weren't tested."}, "notes": ["Masses are in electron masses, at the polar phonons' energy from each band edge, and α is the Fröhlich coupling. The model leaves out short-range forces, which can trap a carrier whatever its α.", "The remaining notes are on the crystal's structure and ground state.", "The gap in r²SCAN is typically 20 to 30% too narrow, by our tests."], "structure": {"origin_choice": 2, "cell": {"a": 10.663}, "sites": [["Mg", "8a", 0.125, 0.125, 0.125], ["Sc", "16d", 0.5, 0.5, 0.5], ["S", "32e", 0.2577, 0.2577, 0.2577]], "relaxed_in": "r²SCAN", "starting_structure": "a measured one from the Crystallography Open Database"}, "values": {"electron_frohlich_coupling": 1.36, "electron_polaron_binding_meV": 65, "electron_polaron_mass_m_e": 0.78, "hole_frohlich_coupling": 1.7, "hole_polaron_binding_meV": 82, "hole_polaron_mass_m_e": 1.5, "mean_longitudinal_polar_phonon_meV": 47}, "ground_state": {"method": "r²SCAN", "program": "dft", "energy_above_hull_meV_per_atom": 0, "magnetic_order": "none"}, "notes_on_the_results": {"notes": ["ε∞ is 5.74 and ε₀ is 13.9, and 1/ε∞ − 1/ε₀, as a mean over directions, is 0.102. The longitudinal polar modes that screen most lie between 35 and 51 meV.", "Electrons, at Γ: the conductivity mass is 0.61, and α uses ⟨√m⟩² = 0.61. Summed over the polar modes, α is 1.36, and with a mean phonon of 47 meV the length √(ħ/2mω) is 11.5 Å. The polaron is bound by 65.4 meV, and its mass is 0.78.", "Holes, at Γ: the conductivity mass is 1.1, and α uses ⟨√m⟩² = 0.96, over 3 bands. Summed over the polar modes, α is 1.70, and with a mean phonon of 47 meV the length √(ħ/2mω) is 9.2 Å. The polaron is bound by 82.2 meV, and its mass is 1.5. The bands' mixing, which is left out, would make the polaron heavier. By direction and band, the masses run from about 0.26 to 2.4 or more, so one mass stands for them only roughly."]}, "run_times": {"this_property": ["r²SCAN DFPT Γ-point phonons, permittivity and Born charges with their ground state (14 atoms, 4×4×4 k-mesh, 4×4×4 k-mesh for the density and further k-points of its own for the field's response): 40 s on 16 vCPUs (AMD EPYC).", "r²SCAN single point with band energies (14 atoms, 3×3×3 k-mesh, bands at 49 k-points): 12 s on 4 vCPUs (AMD EPYC).", "Together these used 11 vCPU-minutes."]}}